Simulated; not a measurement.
{"formula": "Li2TeBr6", "space_group": "P-31m", "property": "one free layer's structure and bands, and the energy to peel it off the crystal", "method": {"name": "r²SCAN+rVV10, with HSE06 for the gap that is marked so", "program": "dft", "known_error": "In our tests its exfoliation energies lay within the wide scatter of measurements for three crystals and 35% under the one measurement for a fourth, the gaps of 11 monolayers were on average a fifth narrower than tunnelling spectra give on a substrate (which itself narrows them), and the ionisation energies of three dichalcogenides were within 0.15 eV of the usual values on a substrate, so that with the narrow gaps their affinities came out 0.4 to 0.6 eV too large, while wide-gap BN's ionisation energy was 1.5 eV too small. Those tests were all without HSE06."}, "notes": ["The layer's other figures leave out spin–orbit coupling.", "The shortest contact between the crystal's layers is Br–Br.", "The layer was relaxed with about 14 Å of vacuum between its images, keeping its symmetry, and wasn't tested for distortions or unstable vibrations. Its cell is converged to about 0.3% by its stress, with any steps made between relaxations in fixed cells.", "The space group and the ground state are the bulk crystal's, as are the sizes of the errors in the later notes, though their warnings about the method hold for the layer too.", "The remaining notes are on the crystal's structure and ground state.", "The gap of a halide in r²SCAN+rVV10 is typically 25 to 35% too narrow, by our tests.", "With spin–orbit coupling a gap in r²SCAN+rVV10 is usually too narrow, so it needn't be nearer the real one than the gap without."], "caution": "Some of these results are doubtful; see the notes after them.", "values": {"exfoliation_energy_meV_per_Å2": 11.7, "exfoliation_energy_meV_per_atom": 51, "exfoliation_energy_from_a_better_stacking_meV_per_Å2": 12.1, "layer_band_gap_eV": 2.87, "layer_gap_is_direct": false, "layer_least_direct_gap_eV": 2.99, "layer_valence_top_at": "a point 0.5 of the way from Γ to M", "layer_conduction_bottom_at": "Γ", "layer_band_gap_hse06_eV": 3.32, "layer_band_gap_with_spin_orbit_eV": 2.6, "layer_ionisation_energy_eV": 7.2, "layer_electron_affinity_eV": 4.33, "layer_magnetic_order": "none", "layer_thickness_between_outermost_nuclei_Å": 3.1, "layer_strain_when_freed_percent": 0.2, "layer_spacing_in_the_crystal_Å": 6.29, "shortest_contact_between_layers_Å": 3.9}, "structure": {"free_layer": {"layer_group_in_its_standard_setting": "p-31m", "cell": {"a": 6.734, "b": 6.734, "gamma": 120.0}, "columns": ["element", "x", "y", "height_Å"], "atoms": [["Li", 0.3333, 0.6667, 0.0], ["Li", 0.6667, 0.3333, 0.0], ["Te", 0.0, 0.0, 0.0], ["Br", 0.0, 0.3324, -1.548], ["Br", 0.3324, 0.0, -1.548], ["Br", 0.6676, 0.6676, -1.548], ["Br", 0.0, 0.6676, 1.548], ["Br", 0.3324, 0.3324, 1.548], ["Br", 0.6676, 0.0, 1.548]], "relaxed_in": "r²SCAN+rVV10"}, "bulk_crystal": {"cell": {"a": 6.723, "c": 6.286}, "sites": [["Li", "2c", "1/3", "2/3", 0], ["Te", "1a", 0, 0, 0], ["Br", "6k", 0.3336, 0, 0.2458]], "relaxed_in": "r²SCAN+rVV10", "starting_structure": "a calculated one, made by putting other elements into a structure from the Materials Project or the Crystallography Open Database and relaxing it with the learned potential PET-OMat"}}, "ground_state": {"method": "r²SCAN+rVV10", "program": "dft", "energy_above_hull_meV_per_atom": 0, "magnetic_order": "none"}, "notes_on_the_results": {"notes": ["By an estimate from runs of rigid layers, the crystal would gain 0.4 meV/Å² by sliding its layers to another stacking.", "Where the edges lie is less sure than the gap, since other valleys may come close.", "In HSE06, by the DFT code, at the same positions and without spin–orbit coupling, the layer's gap is 3.32 eV, indirect by 0.14 eV. The crystal's gap in HSE06 is 2.89 eV.", "In the DFT code's r²SCAN+rVV10, the layer's gap is 2.60 eV with spin–orbit coupling and 2.87 eV without."]}, "run_times": {"this_property": ["r²SCAN+rVV10 single point, 8 runs (9 atoms): from 7 s (16 k-points, cell with vacuum) to 13 s (80 k-points) on 4 vCPUs (Intel Xeon), summing to 77 s.", "r²SCAN+rVV10 relaxation in a fixed cell, 3 runs (9 atoms, 16 k-points, cell with vacuum, 4 steps): 12 s each on 4 vCPUs (Intel Xeon), summing to 36 s.", "r²SCAN+rVV10 single point with band energies, 6 runs (9 atoms, 16 k-points, cell with vacuum): from 5 s (bands at 29 k-points) to 15 s (bands at 63 k-points) on 16 vCPUs (Intel Xeon), summing to 68 s.", "HSE06 single point with band energies (9 atoms, 32 k-points, bands at 3 k-points, cell with vacuum): 26 s on 32 vCPUs (Intel Xeon).", "HSE06 single point (9 atoms, 4×4×4 k-mesh): 7 s on 16 vCPUs (AMD EPYC).", "r²SCAN+rVV10+SOC single point with band energies, 2 runs (9 atoms, 12 k-points, cell with vacuum): 7 s (with a search for the band edges over many further k-points) and 13 s (bands at 11 k-points) on 16 vCPUs.", "Together these used 47 vCPU-minutes."]}}